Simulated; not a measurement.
{"formula": "La3YO6", "space_group": "Ia-3", "property": "lattice thermal conductivity", "of": {"temperature_K": 300}, "method": {"name": "the phonons' Boltzmann equation with three-phonon, four-phonon and isotope scattering, and wave-like tunnelling between branches, on forces from r²SCAN", "program": "The DFT code, phono3py 4.13 and FourPhonon 1.3, with our own scripts for the force constants", "known_error": "In our test of r²SCAN near 300 K on 44 crystals that are bonded in three dimensions, it lay typically 13% above single crystals' measured values and 50% above polycrystals', and one in ten was off by a factor of 2."}, "notes": ["The conductivity is the ordered model's. Scattering by disorder is left out, so the disordered alloy's may be several times lower, above all where it mixes unlike masses.", "The conductivity is a mean over directions, for the perfect lattice as it is at 0 K, whether or not that survives to this temperature.", "The force constants were fitted to the forces in 36 randomly displaced supercells, with Born charges found by perturbation theory with r²SCAN.", "The strongest bonds set the cubic forces' share, which says little of a loosely held atom.", "The carriers' medians are weighted by the heat that each mode carries, and that of the free path needn't be the product of the other two. These medians follow whichever modes still carry the heat, so more scattering can raise them.", "Branches are counted from the lowest at each wavevector.", "The phonons' mesh has 125 wavevectors, and a listed mode's share of the heat is that of all its equivalent wavevectors together. The modes nearest Γ also stand for the longer waves that the mesh misses, so their shares, and those of the lowest frequencies, depend on the mesh.", "Tunnelling between branches is in the conductivity, and is left out of the shares of the heat and of the medians. Tunnelling isn't calculated again for any figure in grains, with one isotope or without four-phonon scattering.", "The grains' walls are taken to scatter every phonon.", "Wavevectors q are in the reciprocal axes of the conventional cell.", "The remaining notes are on the crystal's structure and ground state.", "The gap in r²SCAN is typically 20 to 30% too narrow, by our tests."], "structure": {"cell": {"a": 11.192}, "sites": [["La", "24d", 0.2815, 0, 0.25], ["Y", "8a", 0, 0, 0], ["O", "48e", 0.0954, 0.1343, 0.6266]], "relaxed_in": "r²SCAN", "starting_structure": "an ordered model of a disordered alloy, made by putting other elements into a structure from the Materials Project or the Crystallography Open Database and relaxing it with the learned potential PET-OMat"}, "values": {"conductivity_W_per_m_K": 6.4, "isotopically_pure_conductivity_W_per_m_K": 6.4, "conductivity_in_100_nm_grains_W_per_m_K": 3.6, "lattice_thermal_diffusivity_mm2_per_s": 3.2, "isochoric_heat_capacity_MJ_per_m3_K": 2.02, "heat_carriers": {"median_free_path_nm": 87, "median_speed_km_per_s": 2.6, "median_lifetime_ps": 25, "percent_of_heat_capacity_that_carries_half_the_heat": 0.61}, "frequency_below_which_heat_is_carried_cm-1": {"50%": 45, "90%": 105}, "percent_of_heat_by_frequency_cm-1": {"0 to 40": 35, "40 to 60": 33, "60 to 80": 16, "80 to 100": 4, "100 to 120": 4, "120 to 140": 3, "over 140": 5}, "percent_of_heat_by_branch": {"1": 28, "2": 25, "3": 23, "4": 3, "5": 2, "6": 1, "7 to 120": 18}, "modes_that_carry_the_most_heat": [{"branch": 3, "at": "q = (1/5, 1/5, 0)", "equivalent_wavevectors": 12, "frequency_cm-1": 47, "speed_km_per_s": 5.4, "lifetime_ps": 29, "percent_of_heat": 14.9}, {"branch": 1, "at": "q = (1/5, 1/5, 0)", "equivalent_wavevectors": 12, "frequency_cm-1": 22, "speed_km_per_s": 2.5, "lifetime_ps": 110, "percent_of_heat": 12.6}, {"branch": 2, "at": "q = (1/5, 1/5, 0)", "equivalent_wavevectors": 12, "frequency_cm-1": 25, "speed_km_per_s": 3.0, "lifetime_ps": 65, "percent_of_heat": 10.7}, {"branch": 1, "at": "q = (2/5, 1/5, 1/5)", "equivalent_wavevectors": 24, "frequency_cm-1": 40, "speed_km_per_s": 2.7, "lifetime_ps": 34, "percent_of_heat": 6.6}, {"branch": 2, "at": "q = (2/5, 1/5, 1/5)", "equivalent_wavevectors": 24, "frequency_cm-1": 40, "speed_km_per_s": 2.6, "lifetime_ps": 31, "percent_of_heat": 5.3}, {"branch": 3, "at": "q = (2/5, 0, 0)", "equivalent_wavevectors": 6, "frequency_cm-1": 65, "speed_km_per_s": 5.3, "lifetime_ps": 21, "percent_of_heat": 4.2}, {"branch": 2, "at": "q = (2/5, 0, 0)", "equivalent_wavevectors": 6, "frequency_cm-1": 36, "speed_km_per_s": 2.9, "lifetime_ps": 40, "percent_of_heat": 2.5}, {"branch": 1, "at": "q = (2/5, 0, 0)", "equivalent_wavevectors": 6, "frequency_cm-1": 35, "speed_km_per_s": 2.8, "lifetime_ps": 41, "percent_of_heat": 2.4}], "heat_capacity_weighted_anharmonic_linewidth_percent_of_frequency": 2.1, "cubic_forces_at_classical_thermal_displacements_percent_of_harmonic": 15, "four_phonon_percent_of_heat_carrying_phonons_scattering": 3, "tunnelling_percent_of_conductivity": 10}, "ground_state": {"method": "r²SCAN", "program": "dft", "energy_above_hull_meV_per_atom": 23, "magnetic_order": "none"}, "notes_on_the_results": {"notes": ["The conductivity would be 2% higher without four-phonon scattering, and 1% higher in the relaxation-time approximation.", "Our own correction for the longest sound waves, which phono3py's mesh samples poorly, gives 18% of the conductivity.", "A separate calculation of its harmonic spectrum, by frozen waves, found no imaginary mode at its own wavevectors.", "The remaining notes are on the crystal's structure and ground state.", "Another structure of this formula, one built by analogy in space group R-3, lies 20 meV per atom below the crystal."]}, "run_times": {"this_property": ["Drawing of randomly displaced supercells: 3 s on 4 vCPUs (Intel Xeon).", "r²SCAN single point, 40 runs: from 13 s (120 atoms, 2 k-points) to 86 s (200 atoms, 4 k-points) on 16 vCPUs (AMD EPYC), summing to 27 min.", "r²SCAN DFPT permittivity and Born charges with their ground state (40 atoms, 3×3×3 k-mesh, 3×3×3 k-mesh for the density and further k-points of its own for the field's response): 42 s on 16 vCPUs (AMD EPYC).", "phono3py and FourPhonon, phonon Boltzmann transport with three-phonon scattering and randomly sampled four-phonon processes, after a fit of force constants to given forces (40 atoms, 125 three-phonon q-points): 2.8 min on 16 vCPUs (Intel Xeon).", "Together these used 8.2 vCPU-hours."]}}